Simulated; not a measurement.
{"formula": "Sr6TeSe2S3", "space_group": "C2/m", "property": "Seebeck coefficient against doping and temperature", "of": {"carriers": "holes"}, "method": {"name": "Boltzmann equation at a constant relaxation time, on r²SCAN's bands with spin–orbit coupling and without rVV10", "program": "The DFT code and BoltzTraP2 26.3.1", "known_error": "In our only tests with gaps over 1 eV in r²SCAN, on three oxides and TiCoSb, whose gaps reach 2.2 eV, it fell short of all 14 measured coefficients, typically by a third. Our checks add no k-points between the lines that a note describes, so a value can occasionally be off by several times what they show, above all where many bands cross near an edge, as in a supercell."}, "notes": ["Each mass is that of one parabolic band with as many holes and the same conductivity or Seebeck coefficient.", "The values without an axis are for grains of all orientations side by side. In so low a symmetry the axes are the conductivity's principal ones, which are found anew at each doping and temperature.", "While one sign of carrier conducts, the coefficient depends on how the relaxation time changes with energy, and not on its length. The second set of values has scattering in proportion to the density of states, which in doped crystals missed measurements by more, nearly always falling short, and sometimes had the wrong sign.", "The highest power factor is sought among the dopings of 10¹⁷ to 10²¹ per cm³ that give the coefficient the carriers' own sign, and leave the Fermi level within 0.5 eV of the gap.", "Doping only moves the Fermi level in the static crystal's bands, which is crude at 10²¹ per cm³. Phonon drag and polarons are left out, and whether the crystal can be so doped or so heated isn't calculated.", "The remaining notes are on the crystal's structure and ground state.", "The gap in r²SCAN+rVV10 is typically 20 to 30% too narrow, by our tests.", "With spin–orbit coupling a gap in r²SCAN+rVV10 is usually too narrow, so it needn't be nearer the real one than the gap without."], "values": {"net_doping_per_cm3": [1e+18, 1e+19, 1e+20, 1e+21], "seebeck_coefficient_microvolt_per_K": {"300 K": [460, 269, 113, 26], "600 K": [566, 369, 185, 51], "900 K": [623, 425, 234, 75]}, "seebeck_coefficient_with_scattering_by_density_of_states_microvolt_per_K": {"300 K": [389, 198, 54, 20], "600 K": [491, 295, 118, 23], "900 K": [552, 355, 168, 32]}, "seebeck_coefficient_by_axis_microvolt_per_K": {"best conducting": {"300 K": [466, 274, 119, 26], "600 K": [573, 377, 192, 47], "900 K": [628, 430, 238, 69]}, "second": {"300 K": [456, 264, 107, -2], "600 K": [550, 353, 165, 30], "900 K": [598, 400, 206, 69]}, "third": {"300 K": [432, 239, 76, 73], "600 K": [541, 345, 173, 108], "900 K": [637, 440, 261, 124]}}, "conductivity_over_relaxation_time_1e18_per_ohm_m_s": {"300 K": [0.042, 0.41, 3.5, 18], "600 K": [0.033, 0.32, 2.9, 17], "900 K": [0.026, 0.26, 2.4, 16]}, "conductivity_over_relaxation_time_by_axis_1e18_per_ohm_m_s": {"best conducting": {"300 K": [0.084, 0.83, 7.3, 42], "600 K": [0.069, 0.68, 6.3, 39], "900 K": [0.057, 0.57, 5.4, 35]}, "second": {"300 K": [0.029, 0.28, 2.3, 6.1], "600 K": [0.021, 0.2, 1.8, 6.3], "900 K": [0.015, 0.15, 1.3, 6.2]}, "third": {"300 K": [0.013, 0.13, 0.82, 4.4], "600 K": [0.0081, 0.079, 0.63, 5.0], "900 K": [0.0063, 0.062, 0.57, 5.2]}}, "fermi_level_below_the_valence_band_top_eV": {"300 K": [-0.07, -0.01, 0.08, 0.29], "600 K": [-0.21, -0.09, 0.05, 0.29], "900 K": [-0.38, -0.2, -0.01, 0.27]}, "conductivity_mass_in_electron_masses": {"300 K": [0.67, 0.69, 0.81, 1.6], "600 K": [0.86, 0.87, 0.97, 1.7], "900 K": [1.1, 1.1, 1.2, 1.8]}, "seebeck_mass_in_electron_masses": {"300 K": [0.77, 0.79, 0.9, 0.88], "600 K": [0.88, 0.88, 0.91, 0.86], "900 K": [0.91, 0.91, 0.92, 0.87]}, "highest_power_factor_over_relaxation_time_1e10_W_per_m_K2_s": {"300 K": 4.5, "600 K": 10, "900 K": 15}, "doping_at_that_power_factor_per_cm3": {"300 K": 7e+19, "600 K": 1e+20, "900 K": 2e+20}, "seebeck_coefficient_at_that_power_factor_microvolt_per_K": {"300 K": 130, "600 K": 158, "900 K": 169}, "gap_of_these_bands_eV": 2.18}, "structure": {"cell": {"a": 19.126, "b": 4.38, "c": 8.785, "beta": 103.4}, "sites": [["Sr", "4i", 0.1659, 0, 0.5874], ["Sr", "4i", 0.1728, 0, 0.0819], ["Sr", "4i", 0.4981, 0, 0.2666], ["Te", "2a", 0, 0, 0], ["Se", "4i", 0.3329, 0, 0.6651], ["S", "2c", 0, 0, 0.5], ["S", "4i", 0.3334, 0, 0.1686]], "relaxed_in": "r²SCAN+rVV10", "starting_structure": "a calculated one from the Alexandria database"}, "ground_state": {"method": "r²SCAN+rVV10", "program": "dft", "energy_above_hull_meV_per_atom": 27, "magnetic_order": "none"}, "notes_on_the_results": {"notes": ["The bands have a gap of 2.18 eV, against a gap of 2.30 eV without spin–orbit coupling.", "Within 0.3 eV of their top, the valence bands have maxima at Γ (one valley) and at Γ (one valley, 0.23 eV lower).", "The sums count the calculated bands' states within 1.2 eV of the band edges, with BoltzTraP2's limit on the Fermi function's argument (fd._FD_XMAX) set to 60. For the second set, our script finds the mean squared velocity at each energy in bins of 0.005 meV, on up to eight randomly shifted k-meshes.", "BoltzTraP2 interpolated the bands from 1,483 k-points that symmetry leaves distinct, and misses further points near the edges by about 1 meV. The crystal's lattice planes lie up to 9.3 Å apart, so each k-point near a band edge was put on a line of 16 across the zone, at right angles to those planes. As a check, the sums were repeated with lines of half as many, and with a Fourier series that is smoother from one line to the next, each time with other random shifts. That changes the given tables of Seebeck coefficients and conductivities by 1% or less, with a coefficient's size taken as at least 86 μV/K and at most 500."]}, "run_times": {"this_property": ["r²SCAN single point, 2 runs (12 atoms): 12 s (36 k-points) and 26 s (120 k-points) on 4 vCPUs (AMD EPYC).", "r²SCAN single point with band energies (12 atoms, 36 k-points, bands at 64 k-points): 11 s on 16 vCPUs (AMD EPYC).", "r²SCAN single point with band energies (12 atoms, 36 k-points, bands at 32 k-points): 22 s on 4 vCPUs (AMD EPYC).", "r²SCAN+SOC single point with band energies, 3 runs (12 atoms, 36 k-points): from 28 s (bands at 39 k-points) to 1.9 min (bands at 220 k-points) on 16 vCPUs (Intel Xeon), summing to 3.8 min.", "r²SCAN+SOC single point with band energies, 5 runs (12 atoms, 36 k-points, bands at 224 k-points): 2.2 to 4.4 min each on 16 vCPUs (Intel Xeon), summing to 16 min.", "BoltzTraP2, band interpolation and Boltzmann transport, 3 runs (12 atoms, 9 bands): from 16 s (748 irreducible k-points) to 28 s (1,483 irreducible k-points) on 4 vCPUs (AMD EPYC), summing to 68 s.", "BoltzTraP2, band interpolation and search for valleys (12 atoms, 9 bands, 369 irreducible k-points): 3 s on 4 vCPUs (Intel Xeon).", "Together these used 5.5 vCPU-hours."]}}